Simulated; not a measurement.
{"formula": "HfNbC2", "space_group": "R-3m", "property": "plasma frequency and Fermi velocity", "method": {"name": "r²SCAN", "program": "The DFT code and BoltzTraP2 26.3.1", "known_error": "In our tests on 28 metals, its plasma frequencies missed the measured ones by 13% in the median and were mostly too high, most of all in the magnets Fe and FeSn, at 1.7 and 2.6 times the measured."}, "notes": ["BoltzTraP2 interpolated the bands from 396 irreducible k-points. The sums over the Fermi surface are at 300 K, without spin–orbit coupling. The plasma frequency is Drude's, unscreened. All electrons are taken to have one mean free path λ, which isn't calculated. Correlations that make electrons heavier are left out."], "structure": {"cell": {"a": 3.218, "c": 15.81}, "sites": [["Hf", "3a", 0, 0, 0], ["Nb", "3b", 0, 0, 0.5], ["C", "6c", 0, 0, 0.2477]], "relaxed_in": "r²SCAN", "starting_structure": "a calculated one from the Materials Project"}, "values": {"plasma_frequency_eV": 5.84, "rms_fermi_velocity_1e5_m_per_s": 7.1, "resistivity_times_mean_free_path_1e-16_ohm_m2": 10.6, "lowest_plasma_frequency_eV": 5.75, "highest_plasma_frequency_eV": 6.02, "resistivity_times_mean_free_path_along_best_axis_1e-16_ohm_m2": 9.82, "resistivity_times_mean_free_path_along_worst_axis_1e-16_ohm_m2": 11.0}, "ground_state": {"method": "r²SCAN", "program": "dft", "energy_above_hull_meV_per_atom": 0, "magnetic_order": "none"}, "notes_on_the_results": {"notes": ["The plasma frequency is 5.75 eV in the ab plane and 6.02 along c, with a root mean square of 5.84.", "The resistivity times λ is 11.0 × 10⁻¹⁶ Ω m² in the ab plane and 9.82 along c, with a harmonic mean of 10.6."]}, "run_times": {"this_property": ["r²SCAN single point with band energies, 3 runs (4 atoms, 864 k-points): from 4 s (bands at 144 k-points) to 6 s (bands at 320 k-points) on 4 vCPUs (AMD EPYC), summing to 15 s.", "BoltzTraP2, band interpolation and Boltzmann transport, 2 runs (4 atoms, 6 bands): 11 s (144 irreducible k-points) and 12 s (396 irreducible k-points) on 4 vCPUs (Intel Xeon).", "Together these used 2.5 vCPU-minutes."]}}